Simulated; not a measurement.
{"formula": "LaZn3P3", "space_group": "P6_3/mmc", "property": "spin–orbit splittings at the band edges", "method": {"name": "r²SCAN with spin–orbit coupling", "program": "dft", "known_error": "In our tests on 11 semiconductors with no atom heavier than tellurium, r²SCAN's split-off energies were typically 5% under the measured ones (in Carrier and Wei, arXiv:cond-mat/0403409), while its gaps are usually too narrow, and its spin splittings have had only one test against measurement (Sakano et al., arXiv:1205.3005)."}, "notes": ["The bands, and so the gap, were made self-consistent with spin–orbit coupling, with no atom moved.", "The crystal has an inversion, which with time reversal keeps every level twofold, so no band's spins are split."], "caution": "The crystal's structure or ground state is in some doubt; see the notes after the results.", "values": {"r²SCAN_gap_without_the_coupling_eV": 0.37, "r²SCAN_gap_with_the_coupling_eV": 0.36, "valence_top_at": "Γ", "conduction_bottom_at": "M", "valence_spin_splitting_meV": 0, "valence_spin_splitting_coefficient_α_eV_Å": 0, "conduction_spin_splitting_meV": 0, "conduction_spin_splitting_coefficient_α_eV_Å": 0}, "measured": ["Measured: band gap 0.4 eV (hexagonal ScAl3C3-type, powder, UV-Vis diffuse reflectance)."], "structure": {"cell": {"a": 4.048, "c": 20.195}, "sites": [["La", "2a", 0, 0, 0], ["Zn", "2c", "1/3", "2/3", 0.25], ["Zn", "4f", "1/3", "2/3", 0.6314], ["P", "2d", "1/3", "2/3", 0.75], ["P", "4f", "1/3", "2/3", 0.09]], "relaxed_in": "r²SCAN", "starting_structure": "a calculated one from the Materials Project"}, "ground_state": {"method": "r²SCAN", "program": "dft", "energy_above_hull_meV_per_atom": 7, "magnetic_order": "none"}, "notes_on_the_results": {"notes": ["Without the coupling, neither edge is a threefold level that lies clear of the other bands, so no split-off energy is given.", "The remaining notes are on the crystal's structure and ground state.", "The crystal lies 7 meV per atom above another structure of this formula, one built by analogy with a form of LaZn₃As₃, in space group Pnma.", "In r²SCAN, a gap as narrow as this crystal's is often half the real one, or less."]}, "run_times": {"this_property": ["r²SCAN+SOC single point with band energies (14 atoms, 98 k-points, with a search for the band edges over many further k-points): 16 s on 16 vCPUs (AMD EPYC)."]}}